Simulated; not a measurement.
{"formula": "HfRh", "space_group": "Pm-3m", "property": "sound speeds, the Debye temperature, and rough estimates of the thermal conductivity", "method": {"name": "Christoffel's equation for sound, starting from the crystal as relaxed in SCAN", "program": "VASP 6.6.1", "in_general": "The elastic constants, from strained cells in the ground state's own method, give the speeds and the Debye temperature. Cahill's model gives the conductivity of a glass, and Slack's formula a rough one for the crystal, with no scattering calculated and the anharmonicity guessed from Poisson's ratio. In our test on 51 measured crystals, with r²SCAN's elastic constants, Slack's was typically off by a factor of 2.6, either way. The ground state's own program gives the stresses. Our own scripts fit the elastic constants to them, and apply the published formulas."}, "values": {"longitudinal_sound_speed_of_a_polycrystal_in_km/s": null, "shear_sound_speed_of_a_polycrystal_in_km/s": null, "Debye_mean_of_the_sound_speeds_in_km/s": null, "highest_sound_speed_in_any_direction_in_km/s": null, "lowest_sound_speed_in_any_direction_in_km/s": null, "acoustic_impedance_of_a_polycrystal_in_MRayl": null, "Debye_temperature_from_the_elastic_constants_in_K": null, "least_lattice_thermal_conductivity_at_300_K_by_Cahill's_model_in_W/(m_K)": null, "lattice_thermal_conductivity_at_300_K_by_Slack's_formula_in_W/(m_K)": null}, "structure": {"cell": {"a": 3.229}, "sites": [["Hf", "1a", 0, 0, 0], ["Rh", "1b", 0.5, 0.5, 0.5]], "relaxed_in": "SCAN", "starting_structure": "a measured one from the Crystallography Open Database"}, "notes_on_the_results": {"notes": ["Sound, from the elastic constants by VASP's SCAN: there are no speeds to give.", "Elastic constants in GPa (atoms relaxed under strains of about 2%): C₁₁ = 197, C₁₂ = 205, C₄₄ = 57.8.", "The crystal is mechanically unstable, and has no moduli: a strain in the proportions ε₁ = ε₂ = −0.5, ε₃ = 1 lowers its energy."]}, "run_times": {"this_calculation": ["The learned potential PET-OMat, finite-difference Hessian to precondition DFT's relaxation, 2 runs (2 atoms): 1 s each on 4 vCPUs (AMD EPYC).", "VASP, SCAN relaxation in a fixed cell for the elastic constants, 2 runs (2 atoms, 25×25×25 k-mesh, 1 step): 5.5 to 6.2 min each on 16 vCPUs.", "Together these used 3.1 vCPU-hours."]}}